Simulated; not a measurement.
{"property": "capture of carriers at a defect's level", "host": "Hf₀.₅Zr₀.₅O₂ in hafnia's polar orthorhombic form, with Hf and Zr in alternate (001) planes", "formula": "HfZrO4", "space_group": "Pc", "defect": "Al on a site of Zr next to Ta on a site of Hf", "symbol": "Al_Zr–Ta_Hf", "level": "(+2/+1)", "series": ["Capture at the levels of Al_Zr–Ta_Hf in Hf₀.₅Zr₀.₅O₂ in hafnia's polar orthorhombic form, with Hf and Zr in alternate (001) planes", "Capture at the (+2/+1) level of Al_Zr in Hf₀.₅Zr₀.₅O₂ in hafnia's polar orthorhombic form, with Hf and Zr in alternate (001) planes, alone and with a neighbouring defect", "Capture at the (+2/+1) level of Ta_Hf in Hf₀.₅Zr₀.₅O₂ in hafnia's polar orthorhombic form, with Hf and Zr in alternate (001) planes, alone and with a neighbouring defect"], "method": "Every value is calculated by DFT, and not measured, in our plane-wave PAW DFT code. Each is under its method's name: the screened hybrid HSE06; DD-r²SCAN, which is r²SCAN with a share of 1/ε∞ = 0.205 of unscreened exact exchange; the middle-range hybrid HISS; or plain r²SCAN, whose gap is too narrow. The cell has 144 sites, on r²SCAN's lattice, with one mean-value k-point and smooth cutoffs centred on 510 eV (HSE06 and HISS) and 540 eV (DD-r²SCAN and r²SCAN). Each charge's start came from a search of many sites, shapes and spins in r²SCAN and HSE06, on an earlier build. HSE06 relaxed those starts. To find two states that a downhill path joins, one charge's structure is then given the other charge and relaxed. Each method relaxed both states at those spins, and followed each along the line through the minima, with closed shells kept unpolarised. Lower electronic states were searched for at both minima's structures, and not at the other points. The points take a looser SCF tolerance than the default, which moved a test's energy by under 0.2 meV. Where the carrier leaves its orbital on the defect, the difference of the two curves is extended as a straight line. Levels have Kumagai and Oba's correction (Phys. Rev. B 89, 195205), and count from that method's own band edges. The ions beyond the cell are added, as a second vibration that a point charge displaces, to the relaxation energies, Huang–Rhys factors, light, barriers and cross-sections. Cross-sections follow Alkauskas, Yan and Van de Walle (Phys. Rev. B 90, 075202), on each method's anharmonic curves. All take HSE06's electron–phonon coupling with the bands within 26 meV of the edge, uncorrected for the cell's charge, and a point charge's Sommerfeld factor at HSE06's harmonic mean mass. That analysis is by our own code. There is no spin–orbit coupling, dispersion term, vibrational entropy or narrowing of the gap by vibrations.", "lab_check": {"result": "This kind missed most of the marks that were set before it was compared with measurements. Only its levels passed. The figures are HSE06's, mostly for Si, Ge and GaN, and no gate oxide or silicon nitride was checked.", "levels": "Passed in HSE06 and DD-r²SCAN, and missed in the other two. 55 of 57 were found, and missed by 0.13 eV on average (10% of the gap), and by up to 0.67. DD-r²SCAN's missed by 0.13, HISS's by 0.18 and r²SCAN's by 0.28. Differences within a host missed by 0.14 eV, which is 90% of their mean size, though those over 0.2 eV had the right sign in 93% of pairs. The only three in oxides (Ga₂O₃ and ZnO) were all about 0.4 eV too shallow (34 to 71% of their depth). HSE06's gaps of GaN and AlN are 8% too narrow, and the other hybrids' 5 to 16% too wide. Oxides' gaps may be further off.", "relaxation_energies": "Missed. 20 were too large by 0.17 eV on average (53% of the measured mean), as an offset and not a factor, and the other hybrids' were larger still. In GaN about 0.07 eV of that comes from how the measured ones are defined. Changes within a host were good to 28%, and those over 0.1 eV had the right sign in 96% of pairs. Ten phonon energies were 37% too low, largely as they leave out the ions beyond the cell.", "light": "Missed. All 16 energies were too low, by 0.45 eV on average (17%; DD-r²SCAN's missed by 12% and HISS's by 11%) and by up to 1.3 in ZnO, though changes over 0.2 eV within a host all had the right sign. Ten widths in GaN were within 11% on average, but their order was unreliable.", "cross_sections": "Missed badly. 30 of 44 got a value. The 16 that release under three times their relaxation energy were off by a median factor of 10, and by up to 10⁵. The other 14 were off by a median factor of about 6,000, and by up to 10¹⁰ or more, nearly all too low, as were all 7 at attractive centres.", "barriers": "Missed. The cross-sections' own had a value for only 11, which missed by 0.02 eV on average, or as much as their size. Of the 16 classical barriers on the curves, 8 were under 0.1 eV, and the rest were 0.12 to 2.3 eV. So a high barrier or a small cross-section here doesn't show that the real capture is slow."}, "known_error": "A random sample, of 69 levels of 25 defects, was repeated in HSE06 in a cell about twice as large, at one k-point. In gaps over 2 eV the levels moved by 0.3% of the gap on average, the relaxation energies by 1.5% of their mean and the barriers by 5% of theirs. In narrower gaps those were 1.3%, 7% and 27%, the last mostly in a few cases. Cross-sections typically moved under twofold, but at worst by over 10⁵ (in Ge). By the later, fuller set of those repeats, about one in nine distances between the minima, and one in seven Huang–Rhys factors, moved by 10% or more. Searching 26 crossings in all coordinates changed their barriers by about 20% of their mean, and lowered 5 by over 0.1 eV. In a small cell, VASP's HSE06 repeated 172 sums of the two relaxation energies to 0.3% of their mean in the wider gaps, and to 0.5% in the narrower. In one more it ended in another electronic state, and was 55% higher. A barrier that rests on an extended curve is rough. Searching 61 defects again, with three times the random moves, found a lower state at 7 of their 183 stable charges (4%).", "definitions": "Q is the mass-weighted distance along the straight line from the higher charge's minimum (x = 0) to the lower's (x = 1). A charge's relaxation energy is its energy at the other's structure above its own minimum. Its phonon energy is from the cell's curvature along Q about that minimum, and its Huang–Rhys factor counts the phonons in its relaxation. A barrier on the curves is the least classical energy at which the two states meet, with the carrier at its band's edge. Tunnelling or a crossing off the line can make a real activation energy far lower, and a repulsive centre's field adds to it. Marcus's is (released − λ)²/4λ, for the mean relaxation energy λ, where the two are within twofold. A capture is inverted if it releases more than the final charge's relaxation energy. Light's energies are vertical ones, between the level and that band's edge. They're given where they lie in the gap and both charges keep the carrier on the defect, and don't show that it glows. A width is at half height, for a Gaussian. It takes one vibration along the line for all those in the cell, and so is narrower than they would give wherever soft and stiff ones both take part. A cross-section is for direct capture by many phonons alone, into one final structure, and is the coefficient over √(3kT/m), with the density-of-states mass. It leaves out capture through excited or hydrogen-like states, other vibrations, Auger capture and light, so a real one can be far larger. The carrier is taken to be in its band, though many oxides trap holes by themselves. A host's atom between the sites, with an empty site beside it, has sometimes just swung aside by about 1 Å, with its bonds whole. A small v is a vacancy.", "notes_with_values_in_HSE06_unless_they_name_another_method": ["In this host HSE06 traps a hole with no defect, about 0.35 eV from its band's edge. So a defect binds one only by as much as its level is deeper than that.", "Some of these results are doubtful; see the notes after them."], "band_gap_eV": {"HSE06": 5.62, "DD-r²SCAN": 6.33, "HISS": 6.49, "r²SCAN": 4.47}, "level_above_valence_band_eV": {"HSE06": 0.43, "DD-r²SCAN": 0.83, "HISS": 0.93, "r²SCAN": -0.2}, "distance_between_the_minima_u½Å": {"HSE06": 3.17, "DD-r²SCAN": 3.26, "HISS": 3.36, "r²SCAN": 2.48}, "longest_move_of_an_atom_Å": {"HSE06": 0.17, "DD-r²SCAN": 0.17, "HISS": 0.18, "r²SCAN": 0.13}, "part_of_each_relaxation_energy_from_ions_beyond_the_cell_eV": 0.29, "states": [{"charge": 2, "net_spin_μB": 2, "structure_in_HSE06": "One Ta lies on a 7-fold site of Hf, with 7 O at 1.94 to 2.21 Å. One Al lies 0.31 Å from a 7-fold site of Zr, with 6 O at 1.89 to 2.02 Å. Those two atoms are 4.21 Å apart.", "relaxation_is_a_rough_one_from_an_extended_curve_in": "HSE06, DD-r²SCAN and r²SCAN", "relaxation_energy_eV": {"HSE06": 1.05, "DD-r²SCAN": 1.2, "HISS": 1.37, "r²SCAN": 0.76}, "phonon_energy_meV": {"HSE06": 27, "DD-r²SCAN": 28, "HISS": 29, "r²SCAN": 22}, "Huang_Rhys_factor": {"HSE06": 32.0, "DD-r²SCAN": 37.0, "HISS": 41.0, "r²SCAN": 25.0}}, {"charge": 1, "net_spin_μB": 1, "structure_in_HSE06": "One Ta lies on a 7-fold site of Hf, with 7 O at 1.93 to 2.22 Å. One Al lies 0.36 Å from a 7-fold site of Zr, with 6 O at 1.91 to 1.98 Å. Those two atoms are 4.29 Å apart.", "relaxation_energy_eV": {"HSE06": 1.31, "DD-r²SCAN": 1.37, "HISS": 1.48, "r²SCAN": 0.95}, "phonon_energy_meV": {"HSE06": 31, "DD-r²SCAN": 31, "HISS": 31, "r²SCAN": 31}, "Huang_Rhys_factor": {"HSE06": 37.0, "DD-r²SCAN": 39.0, "HISS": 42.0, "r²SCAN": 25.0}}], "electron_capture": {"reaction": "Al_Zr–Ta_Hf(+2) + e⁻ → Al_Zr–Ta_Hf(+1)", "centre": "attractive", "energy_released_eV": {"HSE06": 5.19, "DD-r²SCAN": 5.5, "HISS": 5.57, "r²SCAN": 4.67}, "barrier_rests_on_an_extended_curve_in": "HSE06, DD-r²SCAN, HISS and r²SCAN", "barrier_on_the_curves_eV": {"HSE06": "over 2.5", "DD-r²SCAN": "over 2.5", "HISS": "over 2.5", "r²SCAN": "over 2.5"}, "Marcus's_barrier_eV": {"HSE06": "over 2.5", "DD-r²SCAN": "over 2.5", "HISS": "over 2.5", "r²SCAN": "over 2.5"}, "emitted_light_eV": {"HSE06": 3.89, "DD-r²SCAN": 4.12, "HISS": 4.09, "r²SCAN": 3.72}, "its_width_at_0_K_eV": {"HSE06": 0.54, "DD-r²SCAN": 0.55, "HISS": 0.56, "r²SCAN": 0.52}, "doubts_on_the_cross_section": "In HSE06 the capture releases over three times its relaxation energy, where one vibration gives far too little, and other routes usually take over. An attractive centre often captures much faster through its hydrogen-like states.", "direct_multiphonon_cross_section_at_300_K_cm²": {"HSE06": "under 1e-24", "DD-r²SCAN": "under 1e-24", "HISS": "under 1e-24", "r²SCAN": "under 1e-24"}, "in_HSE06": {"coupling_eV_per_u½Å": 0.0061, "coupling_taken_at": "Al_Zr–Ta_Hf(+2)", "Sommerfeld_factor_at_300_K": 18.0}}, "hole_capture": {"reaction": "Al_Zr–Ta_Hf(+1) + h⁺ → Al_Zr–Ta_Hf(+2)", "centre": "repulsive", "energy_released_eV": {"HSE06": 0.43, "DD-r²SCAN": 0.83, "HISS": 0.93, "r²SCAN": -0.2}, "barrier_rests_on_an_extended_curve_in": "DD-r²SCAN and r²SCAN", "barrier_on_the_curves_eV": {"DD-r²SCAN": 0.03, "HISS": 0.04}, "Marcus's_barrier_eV": {"HSE06": 0.12, "DD-r²SCAN": 0.04, "HISS": 0.04, "r²SCAN": 0.32}, "absorbed_light_that_frees_the_carrier_eV": {"HSE06": 1.73, "DD-r²SCAN": 2.21, "HISS": 2.4, "r²SCAN": 0.75}, "direct_multiphonon_cross_section_at_300_K_cm²": {"HSE06": 9.4e-18, "DD-r²SCAN": 2e-16, "HISS": 1.5e-16, "r²SCAN": 1.2e-21}, "its_range_among_the_hybrids_in_decades": 1.3, "in_HSE06": {"coupling_eV_per_u½Å": 0.035, "coupling_taken_at": "Al_Zr–Ta_Hf(+2)", "Sommerfeld_factor_at_300_K": 0.016, "coefficient_at_300_K_cm³_per_s": 6.9e-11, "cross_section_cm²": {"150 K": 5.2e-19, "450 K": 3.8e-17}, "its_activation_energy_near_300_K_eV": 0.1}}, "agreement_between_methods": {"the_level_lies": {"in the gap's lower half": "HSE06, DD-r²SCAN and HISS", "outside the gap": "r²SCAN"}, "the_lower_barrier_on_the_curves_is": {"the hole's": "HSE06, DD-r²SCAN, HISS and r²SCAN"}, "the_electron's_capture_is": {"inverted": "HSE06, DD-r²SCAN, HISS and r²SCAN"}, "the_hole's_capture_is": {"not inverted": "HSE06, DD-r²SCAN, HISS and r²SCAN"}, "range_of_λ_among_the_hybrids_as_percent_of_its_mean": 19}, "atoms_in_HSE06": {"orbital_that_takes_the_carrier": "By Löwdin's projections at x = 0.5 and one k-point, which can make like atoms differ, it has 64% on O9 (mostly p) and 8% on O14 (mostly p), and 5% on the half of the atoms that is furthest from the defect.", "bonds_and_near_distances_that_change_most_Å_from_+2_to_+1": ["Hf1–O9 2.313 → 2.150", "Hf2–O9 2.171 → 2.025", "Hf2–O15 2.130 → 2.261", "O9–Al1 2.019 → 1.912", "O1–Al1 1.892 → 1.980", "O14–Hf3 2.209 → 2.137"], "columns": "atom | place at x = 0, in Å from the defect's middle | move to x = 1, in Å | moments at x = 0 and 1, in μB | Bader charges likewise", "nearest_atoms": ["Ta1 | 1.61 -0.04 -1.35 | 0.00 -0.01 0.00 | 0.00 0.00 | 3.12 3.11", "Al1 | -1.61 0.04 1.35 | -0.01 -0.07 0.12 | 0.02 0.01 | 2.59 2.59", "O1 | -2.27 1.20 0.01 | 0.01 -0.03 0.02 | 0.00 0.00 | -1.49 -1.47", "O2 | -0.17 0.86 2.33 | 0.04 0.03 0.00 | 0.03 0.00 | -1.47 -1.47", "O3 | 0.71 -1.63 -1.99 | 0.00 -0.01 0.01 | 0.01 0.01 | -1.32 -1.32", "O4 | -0.66 -1.42 0.50 | 0.02 -0.03 0.03 | 0.75 0.77 | -0.95 -0.94", "O5 | -3.01 -1.09 0.60 | -0.03 -0.01 -0.02 | 0.17 0.11 | -1.36 -1.38", "O6 | 0.45 1.06 -0.23 | 0.02 0.01 -0.01 | 0.01 0.01 | -1.29 -1.29", "O7 | -2.68 1.19 2.50 | 0.01 0.04 0.01 | 0.00 0.00 | -1.46 -1.46", "O8 | 2.59 1.25 -2.56 | 0.00 -0.01 0.00 | 0.00 0.00 | -1.35 -1.35", "O9 | -1.91 -1.12 2.98 | -0.03 0.04 0.06 | 0.77 0.01 | -0.91 -1.47", "O10 | 1.99 -1.06 0.38 | 0.00 0.00 0.01 | 0.04 0.05 | -1.32 -1.32", "O11 | 3.30 -1.06 -2.02 | 0.01 0.00 0.01 | 0.00 0.00 | -1.36 -1.36", "O12 | 2.94 1.20 -0.09 | 0.01 0.00 0.00 | 0.00 0.00 | -1.36 -1.36", "Hf1 | -3.76 -0.02 3.83 | 0.07 -0.07 -0.04 | 0.00 0.00 | 2.78 2.78", "O13 | 0.65 -1.77 3.04 | 0.05 0.00 0.01 | 0.03 0.00 | -1.35 -1.36", "O14 | -4.49 -1.73 3.04 | -0.09 -0.02 0.01 | 0.06 0.00 | -1.35 -1.38", "Hf2 | -0.99 -2.90 3.82 | -0.07 0.15 -0.04 | 0.00 0.00 | 2.78 2.79", "O15 | 0.24 -4.14 5.04 | -0.01 0.02 -0.01 | 0.00 0.00 | -1.38 -1.39", "Hf3 | -6.29 -2.77 3.78 | -0.02 0.00 0.00 | 0.00 0.00 | 2.79 2.79"]}, "curves_in_HSE06": {"columns": "x | Q in u½Å | the cell's energy in eV above its own minimum, of Al_Zr–Ta_Hf(+2) | of Al_Zr–Ta_Hf(+1). Brackets mark a point that the curve leaves out, as one charge's electrons are changing their state there or before it, and a dash one that wasn't obtained.", "points": ["-1.70 | -5.40 | 2.601 | –", "-1.25 | -3.97 | 1.401 | –", "-0.82 | -2.61 | 0.602 | (2.633)", "-0.41 | -1.29 | 0.145 | 1.943", "0.00 | 0.00 | 0.000 | 1.021", "0.25 | 0.79 | 0.054 | 0.587", "0.50 | 1.59 | 0.209 | 0.267", "0.75 | 2.38 | 0.444 | 0.068", "1.00 | 3.17 | (0.615) | 0.000", "1.36 | 4.31 | (0.743) | 0.150", "1.71 | 5.44 | (1.178) | 0.614", "2.06 | 6.55 | (1.951) | 1.416", "2.42 | 7.67 | (3.123) | 2.619"]}, "repeats": {"HSE06_in_96_sites_at_one_k_point": {"note": "A relaxation energy is a rough one, from an extended curve.", "level_above_valence_band_eV": 0.46, "distance_u½Å": 3.22, "relaxation_energies_eV": [1.16, 1.31], "barriers_eV": {"electron": "over 2.5"}}}, "host_crystal": {"primitive_cell_Å": ["0.0000 5.0511 0.0000", "-0.0077 0.0000 5.0781", "5.2654 0.0000 -0.0080"], "supercell_matrix": [[-2, 1, -1], [1, -2, -1], [-1, -2, 1]], "nearest_image_Å": 12.5, "means_over_directions_in_r²SCAN": {"optical_permittivity": 4.88, "static_permittivity": 23.6, "mean_longitudinal_optical_phonon_meV": 83}, "masses_of_one_band_and_valley_in_HSE06": {"electron": {"density_of_states": 1.8, "harmonic_mean": 1.8}, "hole": {"density_of_states": 2.5, "harmonic_mean": 1.7}}}, "notes_on_the_results": {"notes_with_values_in_HSE06_unless_they_name_another_method": ["The search for starts, in HSE06 or r²SCAN, met a state well under its own lowest Al_Zr–Ta_Hf(+2), at this charge or another, in which the host had rearranged further or another defect had formed. That state wasn't taken as a start.", "The search for starts, in HSE06 or r²SCAN, met a state well under its own lowest Al_Zr–Ta_Hf(+1), at this charge or another, in which the host had rearranged further or another defect had formed. That state wasn't taken as a start.", "In r²SCAN the level lies outside the gap, so one of the two charges would give up its carrier to a band.", "With no defect, this host traps two holes in HSE06 as an O–O bond, and this level is little deeper than that, if at all. "]}, "run_times": ["HSE06 relaxation and search for lower electronic states in our DFT code, 3 runs (144 atoms): 38 to 50 s each on one H100.", "HSE06 in our DFT code: both charges' relaxations, the points of both curves, and the searches for lower electronic states, 2 runs (96 to 144 atoms): 193 to 319 s each on one H100.", "HSE06 relaxation of the perfect supercell, and band edges in the primitive cell, in our DFT code, 2 runs (96 to 144 atoms): 12 to 24 s each on one H200.", "HSE06 electron–phonon couplings with the band edges in our DFT code (144 atoms): 105 s on one H100.", "DD-r²SCAN in our DFT code: both charges' relaxations, the points of both curves, and the searches for lower electronic states (144 atoms): 410 s on one H100.", "DD-r²SCAN relaxation of the perfect supercell, and band edges in the primitive cell, in our DFT code (144 atoms): 24 s on one H200.", "HISS in our DFT code: both charges' relaxations, the points of both curves, and the searches for lower electronic states (144 atoms): 448 s on one H100.", "HISS relaxation of the perfect supercell, and band edges in the primitive cell, in our DFT code (144 atoms): 34 s on one H200.", "r²SCAN in our DFT code: both charges' relaxations, the points of both curves, and the searches for lower electronic states (144 atoms): 1,767 s on 32 vCPUs (AMD EPYC 9755).", "r²SCAN relaxation of the perfect supercell, and band edges in the primitive cell, in our DFT code (144 atoms): 17 s on 32 vCPUs (AMD EPYC)."]}